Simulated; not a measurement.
{"formula": "MnSnSb", "space_group": "Fddd", "property": "magnetocrystalline anisotropy and orbital moments", "method": {"name": "r²SCAN with spin–orbit coupling, in the projected form, by second variation, summed by tetrahedra, without the spins' canting", "program": "dft", "known_error": "On 20 ferromagnetic metals in our tests, given their measured structures and orders, it had the measured easy direction for 16 and the anisotropy constant within a factor of two for 10, but another order can reverse its sign. r²SCAN has no unique form for spins that can tilt. On 60 random magnets with small cells, in the DFT code but with smearing, older PAW data and coarser k-meshes, the spin–orbit part in its multicollinear form, which we trust less, differed from the projected form's by a median of 21%, and had the other sign for 6."}, "notes": ["The anisotropy field is 2K/M, the magnetic hardness is √(K/μ₀M²), and the bound on the energy product is for a coercivity as large as that field.", "The anisotropy is for 0 K, and includes the dipolar energy. We haven't tested the orbital moments against measurements.", "The remaining notes are on the crystal's structure and ground state.", "r²SCAN puts grey tin, the reference for Sn, about 0.1 eV per atom too far below white tin, the metal (against the real difference in Mehl et al., arXiv:2010.07168). So a metal's formation energy can be about 0.1 eV too high for each Sn atom, as our fit to measured intermetallics also finds, with a wide scatter. That changes its energy above the hull only where elemental Sn is a competing phase.", "r²SCAN can give a metal moments that are too large, or that the real one lacks, and can choose the wrong order.", "r²SCAN's large moments on Mn made several metals' volumes over 5% too large in our tests."], "values": {"anisotropy_constant_MJ_per_m3": 0.97, "anisotropy_energy_meV_per_magnetic_atom": 0.39, "easy_axis": "c", "hard_axis": "a", "direction_is_clear_of_the_k_point_error": true, "anisotropy_field_T": 4.2, "magnetic_hardness_parameter": 1.9, "bound_on_the_energy_product_kJ_per_m3": 68, "spin_magnetisation_T": 0.58, "orbital_moments_μB": {"spins along c": {"Mn": 0.044, "Sb": 0.009}, "spins along b": {"Mn": 0.029, "Sb": 0.003}}}, "structure": {"origin_choice": 2, "cell": {"a": 5.411, "b": 9.669, "c": 19.595}, "sites": [["Mn", "16g", 0.125, 0.125, 0.2505], ["Sn", "16f", 0.125, 0.292, 0.125], ["Sb", "16g", 0.125, 0.125, 0.546]], "relaxed_in": "r²SCAN", "starting_structure": "a calculated one from the Alexandria database"}, "ground_state": {"method": "r²SCAN", "program": "dft", "energy_above_hull_meV_per_atom": 180, "magnetic_order": "ferromagnetic"}, "notes_on_the_results": {"notes": ["Spin–orbit coupling is added to the collinear state by second variation. In r²SCAN the spin moments within atomic spheres are Mn 3.57, Sn −0.09, Sb −0.13 μB.", "The easiest direction is c. Spins along b cost 0.389 meV per magnetic atom more, and along a, the hardest, 0.854. The barrier between the first two is K = 0.97 MJ/m³, to within about 0.05 from the k-points and how they are summed.", "In meV per magnetic atom, the energy along b less that along c is made of +0.42 from spin–orbit coupling in second variation with smearing, +0.03 from removing the smearing and −0.07 from the dipolar fields between the atoms (without a sample's shape). Half the change in each element's spin–orbit energy is Mn +0.29, Sn +0.01, Sb +0.11. That splits what two elements cause together equally between them, and would add up to the first part if second order were exact.", "Orbital moments are means over a site's atoms, projected on orthogonalised (Löwdin) atomic orbitals, in second variation, and positive where parallel to the atom's spin.", "The dipolar part is summed over the spin density of the run without spin–orbit coupling. It leaves out each atom's field on itself, taking an atom to be all the points that lie nearest to it. With touching spheres as the atoms, it would be −0.06 meV per magnetic atom, in place of −0.07.", "In its projected form, r²SCAN sees the spin density only along the direction that is being tested, so a tilt of the spins away from that direction has no exchange field. Symmetry lets the spins cant when they lie along some of these directions. The projected form leaves out the energy of that canting, which can exceed the whole anisotropy, and reverse its sign.", "The finest k-mesh has 5,184 points. The directions' energies are summed on it by tetrahedra, which have no smearing but converge more slowly with the k-mesh. The density, the spin and orbital moments and the elements' shares have a Gaussian smearing of 0.1 eV. The PAW data and the cutoff, of 528 eV, are the defaults of the DFT code."]}, "run_times": {"this_property": ["r²SCAN single point (12 atoms, 192 k-points, spin-polarised): 27 s on 8 vCPUs (Intel Xeon).", "NumPy and SciPy, dipolar sum over the spin density: 7 s on 8 vCPUs (Intel Xeon).", "r²SCAN single point with force-theorem magnetic anisotropy, continued from the converged state, 2 runs (12 atoms, 192 k-points, spin-polarised): 3.6 min (1,536-point k-mesh for the non-self-consistent bands) and 8.2 min (5,184-point k-mesh for the non-self-consistent bands) on 8 vCPUs (Intel Xeon).", "Together these used 99 vCPU-minutes."]}}